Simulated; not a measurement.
{"material": "amorphous La₀.₇Nb₀.₃O₁.₈ on monolayer MoS₂", "family": "amorphous insulators on monolayer channels", "design": {"channel": "MoS2", "host": "La", "guest": "Nb", "share": 0.3, "nitrogen": 0}, "what": "one periodic stack of amorphous La₀.₇Nb₀.₃O₁.₈ and monolayer MoS₂, with two interfaces", "formula": "La25Mo12Nb11H8O69S24", "method": "A stack is periodic, with one perfect trigonal prismatic sheet of 12 formula units between the two faces of a film of the insulator. The film was melted and quenched alone by the learned potential PET-MAD, with every mass set to 25 u, and four hydrogens on each face, which extra anions balance (two H₂O in an oxide). Restraints kept it within 21 Å, the anions apart, and each hydrogen on an anion near its face. That potential, with D3's dispersion, laid the sheet on the film and set the stack's height. Then r²SCAN+rVV10 relaxed its atoms for up to about eight steps at Γ, and r²SCAN at one other k-point lined up the sheet and the film's middle by the potentials at their atoms. The insulator's edges are medians over 6 cells of the glass alone, which PET-MAD quenched and r²SCAN relaxed. They are from PBE0 with 1/ε∞ of exact exchange, in one snapshot of PET-MAD's zero-point and 300 K vibrations. The sheet is cut from the 2H crystal, as r²SCAN+rVV10 relaxes that. Its edges are the free sheet's in HSE06, each moved as spin–orbit coupling moves r²SCAN's. The code is our DFT code, but for the crystal, the spin–orbit shifts and the glass's ε∞, which are VASP's.", "check_against_measurements": {"summary": "This method failed its check, against 20 barriers for holes by photoemission on MoS₂ and WS₂ of one or more layers. A change of insulator was 1.31 eV off (root mean square), where 0.5 was allowed and predicting no change gives 1.28. The values were 1.0 eV off, and the worst, one each of TiO₂ and ZnO, 2.5 eV. Three changes of channel on silica were 0.95 eV off, against 0.57. Six conduction edges by internal photoemission were from 0.4 eV too low to 1.4 eV too high. These figures are from before hydrogen was tethered to the anions in the melt. The channel's gap, which the barrier for electrons subtracts, is unchecked, as are the density, the permittivity and the bonds.", "properties": {}}, "caveats": ["The barriers rest on the dipoles of the film's faces, which the potential and the assumed amount of hydrogen set, and the standard errors leave that out. The potential feels no long-range field, and nothing keeps a film unpolarised. So a stack's barriers are for the film's middle, between faces whose own can differ by 2 eV. An insulator that is grown on a sheet may meet it quite differently, and its screening of the sheet's gap isn't included.", "A stack has a gap if r²SCAN gives it over 0.3 eV at its one k-point. The others are averaged in, and the mean is unsound if they are the majority.", "By our own rule, a cell is partly crystallised if its cations' strongest Bragg peak is over half a perfect crystal's. Glassy ones have 0.15 to 0.4 of it, and some lie between.", "The hybrid's gaps of these glasses can miss those of real films by about 2 eV either way. Silica's is 9.9 eV against a measured 8.9 (Afanas'ev and Stesmans, 2000).", "The quick quench leaves defects in some films, such as molecules of water, or silicon with under four anions."], "this_stack": {"electron_barrier_ev": 2.9, "hole_barrier_ev": 0.391, "r2scan_gap_at_one_k_point_ev": 1.249}, "mean_of_all_stacks": {"electron_barrier_ev": 3.017, "hole_barrier_ev": 0.274, "percent_with_a_gap": 100.0}, "partly_crystallised": false, "strongest_bragg_peak_of_the_cations": 0.379, "closest_pair_across_without_hydrogen": {"atoms": "S–O", "angstrom": 2.95}, "hydrogens_on_no_anion": 0, "oxygens_with_two_or_more_hydrogens": 0, "quench_ps": 14.7, "structure_from_learned_potential": {"lattice_angstrom": [[11.0, 0.0, 0.0], [-5.5, 9.526, 0.0], [0.0, 0.0, 23.899]], "sites_fractional": [["Mo", 0.1578, 0.6444, 0.067], ["S", 0.8254, 0.3106, 0.0033], ["S", 0.8263, 0.313, 0.1335], ["Mo", 0.3237, 0.9751, 0.0672], ["S", 0.9909, 0.6435, 0.001], ["S", 0.992, 0.6459, 0.1319], ["Mo", 0.156, 0.1444, 0.0668], ["S", 0.8233, 0.8116, 0.0017], ["S", 0.8261, 0.8122, 0.1326], ["Mo", 0.3224, 0.4773, 0.0677], ["S", 0.9897, 0.1443, 0.0022], ["S", 0.9915, 0.1446, 0.1331], ["Mo", 0.4917, 0.8123, 0.0678], ["S", 0.1573, 0.4774, 0.0022], ["S", 0.1574, 0.479, 0.1328], ["Mo", 0.4907, 0.3127, 0.068], ["S", 0.1582, 0.9779, 0.0014], ["S", 0.1549, 0.9737, 0.1297], ["Mo", 0.6595, 0.6452, 0.0674], ["S", 0.3243, 0.3119, 0.0025], ["S", 0.3218, 0.3112, 0.1323], ["Mo", 0.8254, 0.9784, 0.068], ["S", 0.4906, 0.6443, 0.0032], ["S", 0.4916, 0.6449, 0.1323], ["Mo", 0.6604, 0.1452, 0.0688], ["S", 0.3249, 0.8105, 0.0021], ["S", 0.3248, 0.8105, 0.1323], ["Mo", 0.8259, 0.4778, 0.0672], ["S", 0.4928, 0.1454, 0.0046], ["S", 0.4894, 0.1438, 0.1327], ["Mo", 0.989, 0.8091, 0.0658], ["S", 0.6576, 0.4773, 0.0024], ["S", 0.6606, 0.4793, 0.1321], ["Mo", 0.9913, 0.3112, 0.068], ["S", 0.6598, 0.9793, 0.0036], ["S", 0.6587, 0.9778, 0.1337], ["O", 0.605, 0.8974, 0.5807], ["Nb", 0.633, 0.0613, 0.5458], ["La", 0.2945, 0.0183, 0.4277], ["La", 0.6512, 0.8741, 0.6848], ["Nb", 0.2441, 0.7186, 0.6713], ["Nb", 0.9669, 0.3381, 0.355], ["O", 0.5969, 0.7651, 0.7646], ["O", 0.4929, 0.7414, 0.4534], ["O", 0.5043, 0.55, 0.3429], ["La", 0.6848, 0.4562, 0.5166], ["O", 0.2035, 0.575, 0.5244], ["O", 0.9191, 0.0804, 0.7146], ["O", 0.5552, 0.1797, 0.7917], ["La", 0.3421, 0.0511, 0.7389], ["Nb", 0.0253, 0.1051, 0.6481], ["O", 0.7701, 0.2919, 0.694], ["O", 0.4783, 0.2526, 0.6714], ["O", 0.0523, 0.6027, 0.6176], ["O", 0.4134, 0.2337, 0.3341], ["Nb", 0.962, 0.9401, 0.381], ["La", 0.4002, 0.444, 0.6861], ["O", 0.8638, 0.7002, 0.736], ["La", 0.6387, 0.6577, 0.4238], ["O", 0.8078, 0.099, 0.5153], ["O", 0.9375, 0.5562, 0.5132], ["O", 0.7093, 0.4689, 0.6172], ["O", 0.2371, 0.8198, 0.2605], ["Nb", 0.1294, 0.6989, 0.5429], ["O", 0.2957, 0.8156, 0.5883], ["O", 0.907, 0.4646, 0.3316], ["La", 0.004, 0.0681, 0.8094], ["La", 0.4204, 0.0738, 0.2759], ["O", 0.3611, 0.1687, 0.5112], ["O", 0.1218, 0.1161, 0.5676], ["O", 0.3222, 0.583, 0.261], ["O", 0.4875, 0.4434, 0.7728], ["O", 0.4418, 0.3293, 0.8781], ["La", 0.4127, 0.1038, 0.8777], ["La", 0.9792, 0.3531, 0.5364], ["O", 0.8932, 0.7828, 0.4375], ["O", 0.7334, 0.2749, 0.5616], ["La", 0.2775, 0.0236, 0.6], ["O", 0.2165, 0.6532, 0.3643], ["O", 0.812, 0.4886, 0.818], ["O", 0.5786, 0.6622, 0.6456], ["O", 0.0271, 0.2722, 0.6287], ["O", 0.6968, 0.6751, 0.5254], ["O", 0.1866, 0.1169, 0.6762], ["O", 0.2984, 0.5886, 0.6486], ["La", 0.0229, 0.8412, 0.2611], ["Nb", 0.3128, 0.7232, 0.2987], ["La", 0.4084, 0.7533, 0.8252], ["O", 0.1705, 0.8579, 0.6787], ["O", 0.3623, 0.3918, 0.5873], ["O", 0.1502, 0.3458, 0.3661], ["O", 0.2466, 0.1403, 0.8049], ["O", 0.4128, 0.8529, 0.7063], ["O", 0.8851, 0.9235, 0.623], ["O", 0.425, 0.4464, 0.4796], ["La", 0.5959, 0.6887, 0.267], ["O", 0.7961, 0.6774, 0.2912], ["La", 0.9021, 0.6989, 0.6491], ["La", 0.4707, 0.6563, 0.561], ["O", 0.0284, 0.3215, 0.2743], ["La", 0.2719, 0.3278, 0.2927], ["O", 0.1431, 0.3115, 0.4916], ["Nb", 0.3342, 0.3586, 0.8262], ["Nb", 0.6489, 0.285, 0.6417], ["O", 0.9397, 0.8514, 0.8346], ["Nb", 0.2846, 0.2894, 0.5233], ["O", 0.673, 0.2452, 0.8935], ["O", 0.5215, 0.0334, 0.4844], ["La", 0.9824, 0.6302, 0.4108], ["O", 0.0072, 0.4262, 0.4289], ["Nb", 0.7358, 0.2946, 0.8232], ["O", 0.0824, 0.8601, 0.3579], ["O", 0.6541, 0.2456, 0.2664], ["O", 0.7187, 0.4853, 0.4205], ["O", 0.2282, 0.1033, 0.2439], ["La", 0.696, 0.652, 0.8112], ["La", 0.9129, 0.9164, 0.5223], ["O", 0.182, 0.7952, 0.4708], ["O", 0.2847, 0.9018, 0.8126], ["La", 0.2677, 0.524, 0.433], ["O", 0.3407, 0.5196, 0.8504], ["La", 0.0167, 0.3663, 0.7239], ["O", 0.6167, 0.7639, 0.8749], ["O", 0.4165, 0.9814, 0.3632], ["O", 0.1375, 0.2454, 0.8736], ["O", 0.8762, 0.2497, 0.8045], ["O", 0.1313, 0.615, 0.7335], ["O", 0.9824, 0.0004, 0.3068], ["O", 0.4956, 0.9441, 0.8875], ["O", 0.766, 0.889, 0.385], ["O", 0.0853, 0.0611, 0.4343], ["La", 0.6589, 0.4272, 0.3237], ["O", 0.2031, 0.3466, 0.7519], ["La", 0.0435, 0.7192, 0.8064], ["O", 0.0586, 0.8339, 0.5634], ["O", 0.1638, 0.6382, 0.8628], ["O", 0.5091, 0.8363, 0.3056], ["O", 0.5065, 0.4435, 0.2444], ["O", 0.8091, 0.173, 0.3692], ["La", 0.6023, 0.9636, 0.3999], ["O", 0.534, 0.0886, 0.6119], ["H", 0.5179, 0.4185, 0.207], ["H", 0.0061, 0.3582, 0.2419], ["H", 0.2181, 0.1103, 0.2041], ["H", 0.7388, 0.2502, 0.2532], ["H", 0.1458, 0.5514, 0.8795], ["H", 0.6024, 0.7356, 0.9135], ["H", 0.5844, 0.9654, 0.9033], ["H", 0.1113, 0.304, 0.8939]]}, "structure_after_r2scan": {"lattice_angstrom": [[11.0, 0.0, 0.0], [-5.5, 9.526, 0.0], [0.0, 0.0, 23.899]], "sites_fractional": [["Mo", 0.1671, 0.6023, 0.0661], ["S", 0.8337, 0.268, 0.0009], ["S", 0.8342, 0.2693, 0.132], ["Mo", 0.3329, 0.9334, 0.0661], ["S", 0.9993, 0.6007, 0.0002], ["S", 1.0, 0.6016, 0.1316], ["Mo", 0.1658, 0.1016, 0.0662], ["S", 0.8322, 0.7685, 0.0006], ["S", 0.8328, 0.7682, 0.1318], ["Mo", 0.3324, 0.4354, 0.0658], ["S", 0.9992, 0.1015, 0.0007], ["S", 0.9997, 0.102, 0.1321], ["Mo", 0.5001, 0.7693, 0.0655], ["S", 0.1658, 0.4353, 0.0005], ["S", 0.1668, 0.4358, 0.1316], ["Mo", 0.4992, 0.2697, 0.0669], ["S", 0.1666, 0.9349, 0.0002], ["S", 0.1655, 0.9334, 0.1305], ["Mo", 0.6663, 0.6014, 0.0662], ["S", 0.3317, 0.2676, 0.0008], ["S", 0.3316, 0.2697, 0.1312], ["Mo", 0.8333, 0.9355, 0.0665], ["S", 0.4996, 0.6009, 0.0008], ["S", 0.4998, 0.6032, 0.1312], ["Mo", 0.6677, 0.1025, 0.067], ["S", 0.3331, 0.7681, 0.9999], ["S", 0.3343, 0.7679, 0.1313], ["Mo", 0.8331, 0.4346, 0.0661], ["S", 0.5006, 0.1033, 0.0028], ["S", 0.4987, 0.1011, 0.132], ["Mo", 0.9988, 0.7671, 0.0655], ["S", 0.666, 0.4348, 0.0005], ["S", 0.6678, 0.4357, 0.1313], ["Mo", 0.0, 0.2685, 0.0665], ["S", 0.6682, 0.9371, 0.001], ["S", 0.6661, 0.9344, 0.132], ["O", 0.5931, 0.9151, 0.581], ["Nb", 0.6308, 0.0795, 0.5428], ["La", 0.2787, 0.0308, 0.4164], ["La", 0.6536, 0.9037, 0.6861], ["Nb", 0.2387, 0.7383, 0.6696], ["Nb", 0.9735, 0.3401, 0.3603], ["O", 0.614, 0.8203, 0.7711], ["O", 0.4955, 0.7632, 0.4481], ["O", 0.5056, 0.5416, 0.3451], ["La", 0.6897, 0.4751, 0.5202], ["O", 0.2036, 0.5949, 0.5271], ["O", 0.9196, 0.1062, 0.7138], ["O", 0.5641, 0.2101, 0.7953], ["La", 0.3469, 0.0715, 0.7387], ["Nb", 0.0259, 0.1273, 0.647], ["O", 0.768, 0.2932, 0.6914], ["O", 0.4846, 0.2747, 0.6772], ["O", 0.0483, 0.6247, 0.6175], ["O", 0.3964, 0.2158, 0.3407], ["Nb", 0.9376, 0.9273, 0.3678], ["La", 0.3921, 0.4516, 0.6889], ["O", 0.8611, 0.7249, 0.7367], ["La", 0.6308, 0.6606, 0.4278], ["O", 0.8104, 0.113, 0.5194], ["O", 0.9358, 0.5732, 0.513], ["O", 0.7136, 0.4869, 0.6198], ["O", 0.2371, 0.8163, 0.2513], ["Nb", 0.1259, 0.719, 0.5415], ["O", 0.2903, 0.8341, 0.5889], ["O", 0.8983, 0.4513, 0.3334], ["La", 0.0189, 0.1043, 0.8056], ["La", 0.402, 0.0734, 0.2716], ["O", 0.3393, 0.1732, 0.5036], ["O", 0.1175, 0.1348, 0.5684], ["O", 0.3327, 0.5942, 0.266], ["O", 0.4884, 0.4854, 0.7772], ["O", 0.4468, 0.3635, 0.8837], ["La", 0.4198, 0.1345, 0.8776], ["La", 0.979, 0.3704, 0.5384], ["O", 0.8854, 0.7998, 0.4333], ["O", 0.7323, 0.2918, 0.5604], ["La", 0.2719, 0.0424, 0.5994], ["O", 0.2042, 0.6552, 0.3603], ["O", 0.8156, 0.5212, 0.8228], ["O", 0.5701, 0.6812, 0.6511], ["O", 0.0316, 0.2971, 0.6288], ["O", 0.7028, 0.6987, 0.5293], ["O", 0.1889, 0.1456, 0.678], ["O", 0.2844, 0.5979, 0.6531], ["La", 0.0091, 0.8102, 0.2558], ["Nb", 0.3175, 0.7387, 0.2989], ["La", 0.4101, 0.7803, 0.8286], ["O", 0.1678, 0.8822, 0.6798], ["O", 0.3686, 0.4001, 0.5889], ["O", 0.1643, 0.3699, 0.371], ["O", 0.264, 0.1749, 0.8082], ["O", 0.4088, 0.8735, 0.7046], ["O", 0.8819, 0.9437, 0.6229], ["O", 0.4265, 0.4712, 0.4822], ["La", 0.6127, 0.7042, 0.2776], ["O", 0.7959, 0.6505, 0.2935], ["La", 0.899, 0.7225, 0.6488], ["La", 0.471, 0.6714, 0.5666], ["O", 0.0332, 0.3192, 0.2784], ["La", 0.2831, 0.3463, 0.299], ["O", 0.1433, 0.3281, 0.4925], ["Nb", 0.3385, 0.3907, 0.8308], ["Nb", 0.6475, 0.2996, 0.6419], ["O", 0.9477, 0.8853, 0.8341], ["Nb", 0.2861, 0.3077, 0.5226], ["O", 0.6805, 0.2736, 0.8983], ["O", 0.5321, 0.0556, 0.4778], ["La", 0.9741, 0.6344, 0.4093], ["O", 0.0035, 0.4351, 0.4321], ["Nb", 0.7441, 0.3278, 0.8276], ["O", 0.0692, 0.8578, 0.3505], ["O", 0.6422, 0.2214, 0.2723], ["O", 0.7182, 0.4919, 0.4222], ["O", 0.209, 0.1021, 0.2449], ["La", 0.7052, 0.6915, 0.812], ["La", 0.9085, 0.9359, 0.5216], ["O", 0.1741, 0.8043, 0.4674], ["O", 0.2941, 0.9316, 0.815], ["La", 0.2667, 0.5526, 0.437], ["O", 0.3323, 0.545, 0.8566], ["La", 0.0192, 0.3923, 0.7216], ["O", 0.6039, 0.7734, 0.8845], ["O", 0.384, 0.9509, 0.3532], ["O", 0.1385, 0.2715, 0.8769], ["O", 0.886, 0.2883, 0.8069], ["O", 0.1215, 0.6384, 0.7327], ["O", 0.927, 0.9462, 0.2886], ["O", 0.4921, 0.9625, 0.8967], ["O", 0.7307, 0.8577, 0.3675], ["O", 0.0699, 0.0754, 0.4087], ["La", 0.6545, 0.4166, 0.3282], ["O", 0.201, 0.3662, 0.7571], ["La", 0.0463, 0.7466, 0.8047], ["O", 0.0565, 0.8544, 0.5609], ["O", 0.1618, 0.666, 0.8652], ["O", 0.5177, 0.8513, 0.3003], ["O", 0.5112, 0.4378, 0.2464], ["O", 0.8291, 0.1645, 0.3743], ["La", 0.5966, 0.9687, 0.3929], ["O", 0.524, 0.1121, 0.6067], ["H", 0.5311, 0.4161, 0.2097], ["H", 0.0185, 0.3708, 0.2492], ["H", 0.1571, 0.1107, 0.2142], ["H", 0.7303, 0.225, 0.2658], ["H", 0.1469, 0.5747, 0.8748], ["H", 0.5512, 0.6996, 0.9111], ["H", 0.5821, 0.9744, 0.9077], ["H", 0.1087, 0.3369, 0.8874]]}, "definitions": "The barrier for holes is the channel's valence edge less the insulator's, and that for electrons is the insulator's conduction edge less the channel's. By our own rule, the glass's valence edge passes over one filled level for every 20 anions, which in oxides usually puts it 0.2 to 0.7 eV under the highest, and with nitrogen can put it further. Its conduction edge passes over up to as many empty levels that are spread over fewer than ten atoms.", "run_times": ["r²SCAN and HSE06 on the channel in our DFT code, 2 runs (3 to 12 atoms): 8 to 30 s each on 16 vCPUs (AMD EPYC, Intel Xeon).", "melt, quench and vibrations of the glass with PET-MAD, 6 runs (95 atoms): 1,487 to 1,831 s each on 4 vCPUs (AMD EPYC, Intel Xeon).", "r²SCAN relaxation of the glass in our DFT code, 6 runs (95 atoms): 283 to 873 s each on 16 vCPUs (AMD EPYC, Intel Xeon).", "levels of the glass in our DFT code, once with HSE06 and twice with dielectric-dependent PBE0, 6 runs (95 atoms): 254 to 528 s each on 16 vCPUs (AMD EPYC, Intel Xeon).", "melt and quench of the film with PET-MAD, 16 runs (113 atoms): 694 to 1,954 s each on 4 vCPUs (AMD EPYC, Intel Xeon).", "relaxation of the sheet on the film with PET-MAD and D3, 16 runs (149 atoms): 241 to 1,990 s each on 4 vCPUs (AMD EPYC, Intel Xeon).", "r²SCAN+rVV10 relaxation of the stack in our DFT code, 16 runs (149 atoms): 72 to 165 s each on 16 vCPUs (AMD EPYC)."]}